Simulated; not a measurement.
{"formula": "Na2MnPa2Se6", "space_group": "C2/m", "property": "electric field gradients and quadrupole couplings", "method": {"name": "r²SCAN+rVV10", "program": "dft", "known_error": "In our tests on 74 crystals, none a known magnet or with a U, 83 quadrupole couplings lay typically 10% from the measured ones, but small ones can be far off, and in four salts with nearly degenerate d orbitals Fe's Mössbauer splittings were mostly 1.6 to 3 times too large."}, "notes": ["The gradients are for atoms at rest. Vzz is the tensor's principal value of largest size. A coupling is the size of eQVzz/h, for the isotope's tabulated quadrupole moment Q (Stone, IAEA, INDC(NDS)-0833, 2021). A site's number counts its element's sites in the structure's order.", "Spin–orbit coupling is left out, which can move the gradients at and beside Pa. In our tests it moved some heavy elements' by next to nothing, and Bi's in Bi₂Se₃ by over half.", "The gradients are those of the magnetic state, whose order, uneven filling of the orbitals or slight distortion can give a site a gradient or an asymmetry that the structure's symmetry forbids. Where it makes a site's atoms differ, the largest is given. An NQR line leaves out the hyperfine field of that order, which would split it.", "The remaining notes are on the crystal's structure and ground state.", "Few compounds of Pa have been made, so a missing competing phase is likelier than usual.", "A partly filled 5f shell has several states in r²SCAN, and a calculation can end in one that is up to 0.1 eV per atom above the lowest, with another gap and another ranking of the magnetic orders.", "r²SCAN puts the filled 5f levels of protactinium too high and the empty ones too low, so the real gap may be much wider than r²SCAN's.", "With spin–orbit coupling a gap in r²SCAN+rVV10 is usually too narrow, so it needn't be nearer the real one than the gap without.", "r²SCAN+rVV10 can choose the wrong magnetic order, or give one to a crystal that really has none."], "caution": "The crystal's structure or ground state is in some doubt; see the notes after the results.", "values": {"sites": {"Na": {"Vzz_1e21_V_per_m2": -0.166, "asymmetry": 0.21, "Vzz_axis": "at 40° to its shortest bond (to Se)", "isotope": "23Na", "quadrupole_coupling_size_MHz": 0.418, "highest_NQR_line_MHz": 0.21}, "Mn": {"Vzz_1e21_V_per_m2": -1.95, "asymmetry": 0.37, "isotope": "55Mn", "quadrupole_coupling_size_MHz": 15.5, "highest_NQR_line_MHz": 4.55}, "Pa": {"Vzz_1e21_V_per_m2": null}, "Se1": {"Vzz_1e21_V_per_m2": 4.94, "asymmetry": 0.58}, "Se2": {"Vzz_1e21_V_per_m2": 6.46, "asymmetry": 0.45}}}, "structure": {"cell": {"a": 7.072, "b": 12.284, "c": 7.259, "beta": 108.75}, "sites": [["Na", "4g", 0, 0.1676, 0], ["Mn", "2c", 0, 0, 0.5], ["Pa", "4h", 0, 0.3343, 0.5], ["Se", "4i", 0.2432, 0, 0.2735], ["Se", "8j", 0.24, 0.1645, 0.7302]], "relaxed_in": "r²SCAN+rVV10", "starting_structure": "a calculated one from the Alexandria database"}, "ground_state": {"method": "r²SCAN+rVV10", "program": "dft", "energy_above_hull_meV_per_atom": 54, "magnetic_order": "antiferromagnetic"}, "notes_on_the_results": {"notes": ["In 10²¹ V/m², Vzz comes out as +9.06 (asymmetry 0.07) at Pa. That isn't given as a value, since the f shell may be partly filled, and this calculation can't be relied on for which of its orbitals are filled.", "The remaining notes are on the crystal's structure and ground state.", "The ground state's moments on protactinium are the spins alone, without the orbital moments that spin–orbit coupling brings. The real moments on protactinium, and their order, may be quite different, or they may vanish.", "The ground state's band edges weren't searched for again with spin–orbit coupling, so its gap with that may be too wide."]}, "run_times": {"this_property": ["r²SCAN+rVV10 single point with electric field gradients (22 atoms, 90 k-points, spin-polarised): 3.3 min on 16 vCPUs (Intel Xeon)."]}}